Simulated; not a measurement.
{"formula": "MoOF3", "space_group": "Cm", "property": "Bader charges", "method": {"name": "r²SCAN+U+rVV10 (U = 2.7 eV on Mo), with Bader's analysis of the density", "program": "our DFT code", "known_error": "In our tests on over 100 crystals, our DFT code's and VASP's mean charges of an element differed by 0.01 e in the median, and by about 0.3 e at most, in perchlorates, where our DFT code's match a calculation with all the electrons."}, "notes": ["Sites are numbered by element in the order of the structure's list, and are given only where an element's atoms differ by 0.05 e or more.", "A Bader charge is not an oxidation state: in a salt it's usually smaller, and in an alloy it also counts how the atoms share the space.", "Our own script averages the atoms' charges, and gives any maximum of the density on a bond between two like atoms of a non-metal or metalloid to those atoms.", "The remaining notes are on the crystal's structure and ground state.", "r²SCAN+U+rVV10 can choose the wrong magnetic order, or give one to a crystal that really has none.", "With a U, an order of the d orbitals can distort a crystal far more than it really does."], "caution": "The crystal's structure or ground state is in some doubt; see the notes after the results.", "values": {"mean_charges_e": {"Mo": 2.86, "O": -0.92, "F": -0.65}, "charges_of_unlike_sites_e": {"Mo1": 3.05, "Mo2": 2.68, "F1": -0.7, "F2": -0.71, "F3": -0.59, "F4": -0.64}, "mean_basin_volumes_Å3": {"Mo": 9.4, "O": 13.1, "F": 13.2}}, "structure": {"cell": {"a": 5.554, "b": 8.031, "c": 5.56, "beta": 90.1}, "sites": [["Mo", "2a", 0, 0, 0], ["Mo", "2a", 0.4527, 0, 0.501], ["O", "2a", 0.1994, 0, 0.2407], ["O", "2a", 0.2005, 0, 0.7599], ["F", "2a", 0.7046, 0, 0.2515], ["F", "2a", 0.7093, 0, 0.7652], ["F", "4b", 0.4223, 0.2769, 0.0099], ["F", "4b", 0.4543, 0.2342, 0.5099]], "relaxed_in": "r²SCAN+U+rVV10 (U = 2.7 eV on Mo)", "starting_structure": "a calculated one from the Alexandria database"}, "ground_state": {"method": "r²SCAN+U+rVV10", "program": "our DFT code", "energy_above_hull_meV_per_atom": 2, "magnetic_order": "antiferromagnetic"}, "notes_on_the_results": {"notes": ["The remaining notes are on the crystal's structure and ground state.", "The crystal's relaxation began in space group Cmcm with 10 atoms in the primitive cell, and didn't keep that symmetry.", "The gap in r²SCAN+U+rVV10 may be too narrow, but a U on Mo or W can also open a gap in a crystal that is really a metal."]}, "run_times": {"this_property": ["Our DFT code, r²SCAN+U+rVV10 single point with Bader charges (20 atoms, 168 k-points, spin-polarised): 62 s on 16 vCPUs (AMD EPYC)."]}}